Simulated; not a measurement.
{"formula": "HgS2O7", "space_group": "P2_1/c", "property": "Bader charges", "method": {"name": "r²SCAN, with Bader's analysis of the density", "program": "our DFT code", "known_error": "In our tests on over 100 crystals, our DFT code's and VASP's mean charges of an element differed by 0.01 e in the median, and by about 0.3 e at most, in perchlorates, where our DFT code's match a calculation with all the electrons."}, "notes": ["Sites are numbered by element in the order of the structure's list, and are given only where an element's atoms differ by 0.05 e or more.", "A Bader charge is not an oxidation state: in a salt it's usually smaller, and in an alloy it also counts how the atoms share the space.", "Our own script averages the atoms' charges, and gives any maximum of the density on a bond between two like atoms of a non-metal or metalloid to those atoms.", "The values leave out spin–orbit coupling.", "The remaining notes are on the crystal's structure and ground state.", "The gap in r²SCAN is typically 20 to 30% too narrow, by our tests."], "values": {"mean_charges_e": {"Hg": 1.37, "S": 3.99, "O": -1.34}, "charges_of_unlike_sites_e": {"O1": -1.34, "O2": -1.34, "O3": -1.36, "O4": -1.33, "O5": -1.27, "O6": -1.36, "O7": -1.35}, "mean_basin_volumes_Å3": {"Hg": 18.2, "S": 3.8, "O": 16.0}}, "structure": {"cell": {"a": 5.225, "b": 13.029, "c": 9.611, "beta": 120.54}, "sites": [["Hg", "4e", 0.1398, 0.1573, 0.326], ["S", "4e", 0.2647, 0.6777, 0.5944], ["S", "4e", 0.3632, 0.0196, 0.6915], ["O", "4e", 0.0176, 0.1687, 0.0547], ["O", "4e", 0.2049, 0.5159, 0.2699], ["O", "4e", 0.2233, 0.1068, 0.5853], ["O", "4e", 0.2467, 0.7383, 0.7168], ["O", "4e", 0.3161, 0.5598, 0.6614], ["O", "4e", 0.4504, 0.5615, 0.1202], ["O", "4e", 0.4821, 0.2023, 0.9225]], "relaxed_in": "r²SCAN", "starting_structure": "a calculated one from the Materials Project"}, "ground_state": {"method": "r²SCAN", "program": "our DFT code", "energy_above_hull_meV_per_atom": 0, "magnetic_order": "none"}, "notes_on_the_results": {"notes": ["The basins leave out 2% of the cell, where the density is under 0.001 electrons per bohr³."]}, "run_times": {"this_property": ["Our DFT code, r²SCAN single point with Bader charges (40 atoms, 72 k-points): 30 s on 16 vCPUs (AMD EPYC)."]}}